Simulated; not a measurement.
{"formula": "Rb2LaPuTe4", "space_group": "P2/m", "property": "band gap", "method": {"name": "HSE06, without phonons or spin–orbit coupling", "program": "dft", "known_error": "We have no test on such magnets, and in our tests on four magnetic dioxides of actinides HSE06 missed the measured gap by 0.3 eV on average."}, "notes": ["The least direct gap is taken within one spin.", "Spin–orbit coupling, which is left out, splits a partly filled f shell, and may change this gap markedly.", "Coordinates of k are in the reciprocal axes of the conventional cell.", "The remaining notes are on the crystal's structure and ground state.", "A partly filled 5f shell has several states in r²SCAN, and a calculation can end in one that is up to 0.1 eV per atom above the lowest, with another gap and another ranking of the magnetic orders.", "r²SCAN+rVV10 can choose the wrong magnetic order, or give one to a crystal that really has none."], "caution": "The crystal's structure or ground state is in some doubt; see the notes after the results.", "structure": {"cell": {"a": 8.045, "b": 4.687, "c": 8.816, "beta": 107.94}, "sites": [["Rb", "1a", 0, 0, 0], ["Rb", "1e", 0.5, 0.5, 0], ["La", "1f", 0, 0.5, 0.5], ["Pu", "1g", 0.5, 0, 0.5], ["Te", "2m", 0.2419, 0, 0.7088], ["Te", "2n", 0.2711, 0.5, 0.295]], "relaxed_in": "r²SCAN+rVV10", "starting_structure": "a calculated one from the Alexandria database"}, "values": {"band_gap_eV": 1.74, "gap_type": "indirect", "valence_top_at": "Γ", "conduction_bottom_at": "zone-boundary point k = (0.5, 0.5, −0.5)", "least_direct_gap_eV": 1.79, "least_direct_gap_at": "Γ", "band_gap_with_spin_orbit_eV": null}, "ground_state": {"method": "r²SCAN+rVV10", "program": "dft", "energy_above_hull_meV_per_atom": 1, "band_gap_eV": 0.5, "band_gap_with_spin_orbit_eV": 0.6, "magnetic_order": "ferromagnetic", "kind_of_order_is_decided_in_this_method": false}, "notes_on_the_results": {"notes": ["Both edges belong to the majority spin.", "HSE06 with spin–orbit coupling isn't set up here for magnets. The change that the coupling makes in r²SCAN+rVV10 would leave a gap of 1.84 eV, but what it does to this partly filled shell there needn't hold in HSE06.", "The remaining notes are on the crystal's structure and ground state.", "The ground state's moments on plutonium are the spins alone, without the orbital moments that spin–orbit coupling brings. The real moments on plutonium, and their order, may be quite different, or they may vanish.", "The magnetic order is undecided, since the lowest states are too close to rank with confidence.", "The gap depends on the order: in r²SCAN+rVV10 and on the same k-points, another state, with opposed spins and no net moment, has a gap that is 0.41 eV wider."]}, "run_times": {"this_property": ["HSE06 single point with band energies, 2 runs (8 atoms, 45 k-points, bands at 8 k-points, spin-polarised): 15 to 17 min each on 16 vCPUs (Intel Xeon).", "PBEsol+U single point, 2 runs (8 atoms, 12 k-points, spin-polarised): 23 to 52 s each on 4 vCPUs (Intel Xeon).", "PBEsol+U search for the lowest filling of the orbitals (8 atoms, 12 k-points, spin-polarised, light settings): 2.9 min on 4 vCPUs (Intel Xeon).", "Together these used 8.8 vCPU-hours."]}}